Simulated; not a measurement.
{"formula": "Mg14ZnIn", "space_group": "P4/mmm", "property": "electric field gradients and quadrupole couplings", "method": {"name": "r²SCAN", "program": "dft", "known_error": "In our tests on 74 crystals, 83 quadrupole couplings of various elements lay typically 10% from the measured ones, and within 25% four times in five, though small ones can be far off."}, "notes": ["The gradients are for atoms at rest. Vzz is the tensor's principal value of largest size. A coupling is the size of eQVzz/h, for the isotope's tabulated quadrupole moment Q (Stone, IAEA, INDC(NDS)-0833, 2021). A site's number counts its element's sites in the structure's order.", "Spin–orbit coupling is left out, which can move the gradients at and beside In. In our tests it moved some heavy elements' by next to nothing, and Bi's in Bi₂Se₃ by over half."], "caution": "Some of these results are doubtful; see the notes after them.", "values": {"sites": {"Mg1": {"Vzz_1e21_V_per_m2": null}, "Mg2": {"Vzz_1e21_V_per_m2": -0.11, "asymmetry": 0.0, "isotope": "25Mg", "quadrupole_coupling_size_MHz": 0.513, "highest_NQR_line_MHz": 0.154}, "Mg3": {"Vzz_1e21_V_per_m2": null}, "Mg4": {"Vzz_1e21_V_per_m2": -0.05, "asymmetry": 0.91, "isotope": "25Mg", "quadrupole_coupling_size_MHz": 0.246, "highest_NQR_line_MHz": 0.066}, "Mg5": {"Vzz_1e21_V_per_m2": -0.09, "asymmetry": 0.26, "isotope": "25Mg", "quadrupole_coupling_size_MHz": 0.453, "highest_NQR_line_MHz": 0.134}, "Zn": {"Vzz_1e21_V_per_m2": 0.83, "asymmetry": 0.0, "isotope": "67Zn", "quadrupole_coupling_size_MHz": 2.45, "highest_NQR_line_MHz": 0.735}, "In": {"Vzz_1e21_V_per_m2": 2.61, "asymmetry": 0.0, "Vzz_axis": "along c", "isotope": "115In", "quadrupole_coupling_size_MHz": 48.7, "highest_NQR_line_MHz": 8.12}}}, "structure": {"cell": {"a": 6.293, "c": 8.851}, "sites": [["Mg", "1a", 0, 0, 0], ["Mg", "1c", 0.5, 0.5, 0], ["Mg", "2e", 0, 0.5, 0.5], ["Mg", "2f", 0, 0.5, 0], ["Mg", "8r", 0.246, 0.246, 0.2584], ["Zn", "1b", 0, 0, 0.5], ["In", "1d", 0.5, 0.5, 0.5]], "relaxed_in": "r²SCAN", "starting_structure": "a calculated one from the Alexandria database"}, "ground_state": {"method": "r²SCAN", "program": "dft", "energy_above_hull_meV_per_atom": 29, "magnetic_order": "none"}, "notes_on_the_results": {"notes": ["In 10²¹ V/m², Vzz comes out as −0.2 (asymmetry 0.00) at Mg1 and −0.19 (asymmetry 0.55) at Mg3. That isn't given as a value, since it changes much with the k-points.", "By Löwdin's projections, In's p orbital along the axis of Vzz holds 1.27 electrons, and the two across it 1.27 each on average. These counts move charge from anions to cations, so they compare only between sites with like neighbours, and to about 0.03 electron. In our tests an imbalance of under 0.2 electron followed the gradient poorly.", "At Mg2, Mg4, Mg5 and Zn, a coarser mesh of k-points may change the gradient by up to a quarter, or by 0.04 × 10²¹ V/m² where it is small.", "Where the asymmetry is near 1, Vzz's sign and axis say little."]}, "run_times": {"this_property": ["r²SCAN single point with electric field gradients (16 atoms, 490 k-points): 11 s on 16 vCPUs (Intel Xeon).", "r²SCAN single point with electric field gradients (16 atoms, 256 k-points): 31 s on 4 vCPUs (Intel Xeon).", "r²SCAN single point (16 atoms, 640 k-points): 17 s on 16 vCPUs (AMD EPYC).", "Together these used 9.5 vCPU-minutes."]}}